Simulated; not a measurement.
{"formula": "Tl2SrPuSe4", "space_group": "P2/m", "property": "effective masses", "method": {"name": "r²SCAN+rVV10 without spin–orbit coupling or phonons, as the bare bands' conductivity masses, averaged over each edge's carriers at 300 K", "program": "The DFT code and BoltzTraP2 26.3.1", "known_error": "We have no test on magnets or on bands as narrow as its electrons', whose masses depend strongly on the functional, and whose real carriers often hop as small polarons."}, "notes": ["A carrier's mass is the harmonic mean over directions.", "The distance to the next band is the least at one k-point, among the states within 0.1 eV of the edge.", "The moments are held in their order, which a real crystal may have lost at 300 K. Another order, even of nearly the same energy, can halve or double a heavy mass.", "In reality an actinide's 5f bands are much changed by spin–orbit coupling and by correlation, which are left out, so the figures for any edge that is made of them are only a rough guide.", "The remaining notes are on the crystal's structure and ground state.", "A partly filled 5f shell has several states in r²SCAN, and a calculation can end in one that is up to 0.1 eV per atom above the lowest, with another gap and another ranking of the magnetic orders.", "r²SCAN puts the filled 5f levels of plutonium too high and the empty ones too low, so the real gap may be much wider than r²SCAN's.", "r²SCAN+rVV10 can choose the wrong magnetic order, or give one to a crystal that really has none."], "caution": "Some of these results are doubtful; see the notes after them.", "values": {"electron_mass_mₑ": 14, "electron_masses_by_direction_mₑ": {"at 2° from [10−1]": 6.2, "along b": 38, "at 5° from [101]": 39}, "electron_density_of_states_mass_mₑ": 15, "effective_density_of_conduction_states_at_300_K_per_cm3": 1.5e+21, "distance_to_the_next_conduction_band_of_its_spin_eV": 0.04, "hole_mass_mₑ": 1.0, "hole_masses_by_direction_mₑ": {"at 8° from the normal to the ab plane": 0.6, "along b": 1.0, "at 8° from a": 2.7}, "hole_density_of_states_mass_mₑ": 1.3, "effective_density_of_valence_states_at_300_K_per_cm3": 3.6e+19, "distance_to_the_next_valence_band_of_its_spin_eV": 0.26}, "structure": {"cell": {"a": 7.451, "b": 4.311, "c": 7.94, "beta": 108.14}, "sites": [["Tl", "1a", 0, 0, 0], ["Tl", "1e", 0.5, 0.5, 0], ["Sr", "1f", 0, 0.5, 0.5], ["Pu", "1g", 0.5, 0, 0.5], ["Se", "2m", 0.2655, 0, 0.7157], ["Se", "2n", 0.2829, 0.5, 0.29]], "relaxed_in": "r²SCAN+rVV10", "starting_structure": "a calculated one from the Alexandria database"}, "ground_state": {"method": "r²SCAN+rVV10", "program": "dft", "energy_above_hull_meV_per_atom": 34, "magnetic_order": "antiferromagnetic"}, "notes_on_the_results": {"notes": ["The gap of these bands, 0.22 eV, is well under HSE06's, 0.52, so their edges may be other states than the real ones, or have other shapes.", "The magnetic cell is twice as large as the crystal's primitive cell. That folds the bands, so the next band can be the same one, brought from another wavevector.", "The remaining notes are on the crystal's structure and ground state.", "The ground state's moments on plutonium are the spins alone, without the orbital moments that spin–orbit coupling brings. The real moments on plutonium, and their order, may be quite different, or they may vanish."]}, "run_times": {"this_property": ["r²SCAN+rVV10 single point with band energies, 6 runs (16 atoms, 192 k-points, spin-polarised): from 2.8 min (bands at 1 k-point) to 5.8 min (bands at 320 k-points) on 16 vCPUs, summing to 26 min.", "BoltzTraP2, band interpolation and Boltzmann transport (16 atoms, 10 bands, 492 irreducible k-points): 4 s on 4 vCPUs (AMD EPYC).", "Together these used 6.8 vCPU-hours."]}}